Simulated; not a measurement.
{"formula": "Li2S", "space_group": "Pnma", "property": "band gap", "method": {"name": "HSE06, without phonons or spin–orbit coupling, but for the values that name the coupling", "program": "dft", "known_error": "In our tests on crystals other than halides to which it gave 4 to 6 eV, HSE06 missed 14 measured band gaps by 0.4 eV on average, nearly always too narrow, and 28 edges of absorption by as much, either way."}, "notes": ["HSE06's band edges were sought on its k-mesh, at points where the ground state's bands lie at or near their edges, and where its own levels pointed to a narrower gap. So a place that symmetry doesn't fix is usually taken from those bands, and is only rough.", "Coordinates of k are in the reciprocal axes of the conventional cell.", "The remaining notes are on the crystal's structure and ground state.", "A real form can lie above another if it is made at high pressure or temperature. DFT can also misrank two forms, as r²SCAN puts rutile above anatase, and hcp Co above bcc."], "values": {"band_gap_eV": 4.94, "gap_type": "indirect", "valence_top_at": "Γ", "conduction_bottom_at": "near k = (0, 0.33, 0)", "least_direct_gap_eV": 5.18, "least_direct_gap_at": "Γ", "band_gap_with_spin_orbit_eV": 4.93}, "structure": {"cell": {"a": 6.292, "b": 3.802, "c": 7.223}, "sites": [["Li", "4c", 0.0205, 0.25, 0.1647], ["Li", "4c", 0.1409, 0.25, 0.5724], ["S", "4c", 0.255, 0.25, 0.8907]], "relaxed_in": "r²SCAN", "starting_structure": "a calculated one from the Materials Project"}, "ground_state": {"method": "r²SCAN", "program": "dft", "energy_above_hull_meV_per_atom": 60, "band_gap_eV": 4.54, "magnetic_order": "none"}, "notes_on_the_results": {"notes": ["The gap with spin–orbit coupling is HSE06's, less the 0.01 eV that the coupling takes from the gap in r²SCAN on this structure.", "The remaining notes are on the crystal's structure and ground state.", "The crystal lies 60 meV per atom above another structure of this formula, a measured one (COD 1539542) in space group Fm-3m."]}, "run_times": {"this_property": ["HSE06 single point with band energies (12 atoms, 45 k-points, bands at 11 k-points): 11 s on 16 vCPUs (AMD EPYC).", "r²SCAN+SOC single point with band energies (12 atoms, 54 k-points, with a search for the band edges over many further k-points): 7 s on 16 vCPUs (AMD EPYC).", "Together these used 4.8 vCPU-minutes.", "Of these, the runs added for a study of the band edges with spin–orbit coupling (methods run: r²SCAN+SOC) used 1.9 vCPU-minutes.", "A calculation may also rest on runs that weren't added for it."]}}